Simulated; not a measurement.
{"formula": "AgPS3", "space_group": "C2/m", "property": "core-level binding energy in X-ray photoemission", "of": {"line": "Ag 3d5/2"}, "method": {"name": "HSE06 without the valence electrons' spin–orbit coupling, with a core electron taken out of one atom in a supercell of 40 atoms, and the valence electrons relaxed (ΔSCF)", "program": "dft", "known_error": "In our tests without moments, this calculation in HSE06 put 15 measured lines of elements past Ti too low by 0.4 to 2.8 eV, so only differences between one element's crystals should be set against measurements."}, "notes": ["The hole leaves the supercell charged. The DFT code adds 0.38 eV for its periodic images, with the electrons' permittivity of 5.0 to 6.5 that it gives in r²SCAN.", "Counted from the valence band's top, an energy tells as much of that top as of the atom's charge, and a spectrum that is counted from the Fermi level would lie higher.", "The energies are the calculation's own, with no measured line to set their scale. In the supercell, the DFT code's search for a lower state of the electrons was off. Satellites, vibrations and surfaces are left out.", "The remaining notes are on the crystal's structure and ground state.", "r²SCAN puts Cu's and Ag's filled d levels too high, so such a compound's gap is typically 0.6 to 1.1 eV too narrow, and can close."], "caution": "The crystal's structure or ground state is in some doubt; see the notes after the results.", "values": {"binding_energy_from_the_valence_band_top_eV": 364.88, "counted_from": "the valence band's top"}, "structure": {"cell": {"a": 11.604, "b": 7.022, "c": 7.064, "beta": 129.31}, "sites": [["Ag", "4g", 0, 0.23, 0], ["P", "4i", 0.1523, 0, 0.5886], ["S", "4h", 0, 0.2215, 0.5], ["S", "4i", 0.2, 0, 0.3601], ["S", "4i", 0.3227, 0, 0.9469]], "relaxed_in": "r²SCAN", "starting_structure": "a measured one from the Crystallography Open Database"}, "ground_state": {"method": "r²SCAN", "program": "dft", "energy_above_hull_meV_per_atom": 6, "magnetic_order": "none"}, "notes_on_the_results": {"notes": ["The same calculation in plain r²SCAN gives 367.57 eV. Part of that difference is the core's own, and alike in all of the element's crystals.", "The remaining notes are on the crystal's structure and ground state.", "Its volume ends 5% larger than in the measured structure from which it began, which is beyond the usual error."]}, "run_times": {"this_property": ["HSE06 single point (10 atoms, 48 k-points): 16 s on 16 vCPUs (AMD EPYC).", "r²SCAN DFPT permittivity and Born charges with their ground state (10 atoms, 84 k-points, further k-points of its own for the field's response): 14 s on 16 vCPUs (AMD EPYC).", "pydefect, image-charge correction: 2 s on 4 vCPUs (Intel Xeon).", "HSE06 ΔSCF core-level binding energy from a ground state and a spin-polarised core-hole run (40 atoms, 12 k-points): 12 min on 32 vCPUs (AMD EPYC).", "r²SCAN single point (10 atoms, 48 k-points): 8 s on 4 vCPUs (AMD EPYC).", "r²SCAN ΔSCF core-level binding energy from a ground state and a spin-polarised core-hole run (40 atoms, 12 k-points): 38 s on 16 vCPUs (AMD EPYC).", "Together these used 6.7 vCPU-hours."]}}